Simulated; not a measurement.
{"formula": "SrMgCo(PO4)2", "space_group": "P-1", "property": "electric field gradients and quadrupole couplings", "method": {"name": "r²SCAN+U (U = 2.3 eV on Co)", "program": "dft", "known_error": "In our tests on 74 crystals, none a known magnet or with a U, 83 quadrupole couplings lay typically 10% from the measured ones, but small ones can be far off, and in four salts with nearly degenerate d orbitals Fe's Mössbauer splittings were mostly 1.6 to 3 times too large."}, "notes": ["The gradients are for atoms at rest. Vzz is the tensor's principal value of largest size. A coupling is the size of eQVzz/h, for the isotope's tabulated quadrupole moment Q (Stone, IAEA, INDC(NDS)-0833, 2021). A site's number counts its element's sites in the structure's order.", "The gradients are those of the magnetic state, whose order, uneven filling of the orbitals or slight distortion can give a site a gradient or an asymmetry that the structure's symmetry forbids. Where it makes a site's atoms differ, the largest is given. An NQR line leaves out the hyperfine field of that order, which would split it.", "The remaining notes are on the crystal's structure and ground state.", "In our tests on oxides, the gap in r²SCAN with a U missed measured ones by 0.5 eV on average, and was about as often too wide as too narrow.", "r²SCAN+U can choose the wrong magnetic order, or give one to a crystal that really has none."], "caution": "Some of these results are doubtful; see the notes after them.", "structure": {"cell": {"a": 5.5, "b": 6.748, "c": 9.223, "alpha": 110.5, "beta": 101.31, "gamma": 97.89}, "sites": [["Sr", "2i", 0.241, 0.199, 0.4428], ["Mg", "2i", 0.496, 0.4036, 0.1549], ["Co", "2i", 0.1348, 0.8503, 0.0568], ["P", "2i", 0.1101, 0.574, 0.2617], ["P", "2i", 0.3449, 0.0259, 0.8017], ["O", "2i", 0.1226, 0.4108, 0.0965], ["O", "2i", 0.1205, 0.9493, 0.8628], ["O", "2i", 0.1462, 0.4807, 0.7023], ["O", "2i", 0.1549, 0.8033, 0.2635], ["O", "2i", 0.2499, -0.0001, 0.6292], ["O", "2i", 0.3379, 0.5481, 0.3763], ["O", "2i", 0.4544, 0.1159, 0.1874], ["O", "2i", 0.4877, 0.2625, 0.9181]], "relaxed_in": "r²SCAN+U (U = 2.3 eV on Co)", "starting_structure": "a calculated one from the Materials Project"}, "values": {"sites": {"Sr": {"Vzz_1e21_V_per_m2": 6.77, "asymmetry": 0.99, "isotope": "87Sr", "quadrupole_coupling_size_MHz": 49.9, "highest_NQR_line_MHz": 7.62}, "Mg": {"Vzz_1e21_V_per_m2": -1.99, "asymmetry": 0.42, "isotope": "25Mg", "quadrupole_coupling_size_MHz": 9.59, "highest_NQR_line_MHz": 2.79}, "Co": {"Vzz_1e21_V_per_m2": 8.7, "asymmetry": 0.99, "isotope": "59Co", "quadrupole_coupling_size_MHz": 88.4, "highest_NQR_line_MHz": 16.9}, "P1": {"Vzz_1e21_V_per_m2": 1.93, "asymmetry": 0.21}, "P2": {"Vzz_1e21_V_per_m2": -2.68, "asymmetry": 0.17}, "O1": {"Vzz_1e21_V_per_m2": 8.94, "asymmetry": 0.61, "isotope": "17O", "quadrupole_coupling_size_MHz": 5.53, "highest_NQR_line_MHz": 1.56}, "O2": {"Vzz_1e21_V_per_m2": 8.89, "asymmetry": 0.33, "isotope": "17O", "quadrupole_coupling_size_MHz": 5.5, "highest_NQR_line_MHz": 1.62}, "O3": {"Vzz_1e21_V_per_m2": 8.7, "asymmetry": 0.43, "isotope": "17O", "quadrupole_coupling_size_MHz": 5.38, "highest_NQR_line_MHz": 1.56}, "O4": {"Vzz_1e21_V_per_m2": 8.68, "asymmetry": 0.56, "isotope": "17O", "quadrupole_coupling_size_MHz": 5.38, "highest_NQR_line_MHz": 1.53}, "O5": {"Vzz_1e21_V_per_m2": 8.24, "asymmetry": 0.22, "isotope": "17O", "quadrupole_coupling_size_MHz": 5.1, "highest_NQR_line_MHz": 1.52}, "O6": {"Vzz_1e21_V_per_m2": 7.87, "asymmetry": 0.32, "isotope": "17O", "quadrupole_coupling_size_MHz": 4.87, "highest_NQR_line_MHz": 1.43}, "O7": {"Vzz_1e21_V_per_m2": 8.31, "asymmetry": 0.46, "isotope": "17O", "quadrupole_coupling_size_MHz": 5.15, "highest_NQR_line_MHz": 1.49}, "O8": {"Vzz_1e21_V_per_m2": 8.68, "asymmetry": 0.35, "isotope": "17O", "quadrupole_coupling_size_MHz": 5.38, "highest_NQR_line_MHz": 1.58}}}, "ground_state": {"method": "r²SCAN+U", "program": "dft", "energy_above_hull_meV_per_atom": 9, "magnetic_order": "antiferromagnetic"}, "notes_on_the_results": {"notes": ["By Löwdin's projections, Co's d orbitals hold 7.23 electrons, and dxy + dx²−y² − (dxz + dyz)/2 − dz² is +0.38, with z along the axis of Vzz. These counts move charge from anions to cations, so they compare only between sites with like neighbours, and to about 0.03 electron. A positive imbalance makes Vzz more positive, but uneven p orbitals, which aren't counted, often outweigh it.", "Where the asymmetry is near 1, Vzz's sign and axis say little.", "The remaining notes are on the crystal's structure and ground state.", "The electrons with a U may settle in several states, and this is the lowest that a search found in this cell."]}, "run_times": {"this_property": ["r²SCAN+U single point with electric field gradients (52 atoms, 80 k-points, spin-polarised): 2.3 min on 16 vCPUs (AMD EPYC).", "r²SCAN+U single point (52 atoms, 80 k-points, spin-polarised): 2.8 min on 16 vCPUs (AMD EPYC).", "Together these used 82 vCPU-minutes."]}}